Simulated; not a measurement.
{"formula": "RuPt6Zn", "space_group": "P4/mmm", "property": "plasma frequency and Fermi velocity", "method": {"name": "r²SCAN", "program": "The DFT code and BoltzTraP2 26.3.1", "known_error": "In our tests on 28 metals, its plasma frequencies missed the measured ones by 13% in the median and were mostly too high, most of all in the magnets Fe and FeSn, at 1.7 and 2.6 times the measured."}, "notes": ["BoltzTraP2 interpolated the bands from 2700 irreducible k-points. The sums over the Fermi surface are at 300 K, without spin–orbit coupling. The plasma frequency is Drude's, unscreened. All electrons are taken to have one mean free path λ, which isn't calculated. Correlations that make electrons heavier are left out.", "These are the figures of the magnetic order that is given, and can change much with that order.", "The remaining notes are on the crystal's structure and ground state.", "The magnetic orders were compared without spin–orbit coupling, which is strong on Ru, and can change which is lowest.", "r²SCAN can give a metal moments that are too large, or that the real one lacks, and can choose the wrong order."], "structure": {"cell": {"a": 3.916, "c": 7.811}, "sites": [["Ru", "1a", 0, 0, 0], ["Pt", "1c", 0.5, 0.5, 0], ["Pt", "1d", 0.5, 0.5, 0.5], ["Pt", "4i", 0, 0.5, 0.2509], ["Zn", "1b", 0, 0, 0.5]], "relaxed_in": "r²SCAN", "starting_structure": "a calculated one from the Alexandria database"}, "values": {"plasma_frequency_eV": 5.26, "rms_fermi_velocity_1e5_m_per_s": 4.47, "resistivity_times_mean_free_path_1e-16_ohm_m2": 9.0, "lowest_plasma_frequency_eV": 4.73, "highest_plasma_frequency_eV": 5.51, "resistivity_times_mean_free_path_along_best_axis_1e-16_ohm_m2": 8.24, "resistivity_times_mean_free_path_along_worst_axis_1e-16_ohm_m2": 11.1, "spin_polarisation_of_current_percent": 28}, "ground_state": {"method": "r²SCAN", "program": "dft", "energy_above_hull_meV_per_atom": 29, "magnetic_order": "ferromagnetic"}, "notes_on_the_results": {"notes": ["The plasma frequency is 5.51 eV in the ab plane and 4.73 along c, with a root mean square of 5.26.", "The resistivity times λ is 8.24 × 10⁻¹⁶ Ω m² in the ab plane and 11.1 along c, with a harmonic mean of 9.00.", "The mean plasma frequency is 4.21 eV for the majority spin and 3.16 eV for the minority spin, which add in squares. In these sums the two spins have 0.41 and 0.39 states per eV and atom, with root-mean-square velocities of 5.00 and 3.84 × 10⁵ m/s. With one relaxation time, the current's spin polarisation is 28%, in favour of the majority spin."]}, "run_times": {"this_property": ["r²SCAN single point with band energies, 14 runs (8 atoms, 810 k-points, spin-polarised): from 12 s (bands at 405 k-points) to 31 s (bands at 320 k-points) on 16 vCPUs (AMD EPYC), summing to 4.9 min.", "BoltzTraP2, band interpolation and Boltzmann transport, 5 runs (8 atoms, 15 bands): from 12 s (72 irreducible k-points) to 92 s (2,700 irreducible k-points) on 4 vCPUs (AMD EPYC), summing to 2.6 min.", "Together these used 89 vCPU-minutes."]}}